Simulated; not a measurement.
{"formula": "CaLaFe2O6", "space_group": "P2_1/m", "property": "orbital make-up of the electronic states", "method": {"name": "r²SCAN+U (U = 2.5 eV on Fe), with Löwdin's projections of the states", "program": "our DFT code", "known_error": "In our tests on eleven compounds of Cr to Ni, VASP's U, which acts on other orbitals than our DFT code's, gave the d states 1 to 9 points more of the valence edge, in one made the lowest empty state another band's, and moved the d states' centre up by up to 0.4 eV and the anion's p down by up to 0.6 in the five where those were compared, while another choice of orbitals often changes a share by 10 to 60% of itself."}, "notes": ["Our DFT code projects the states on free atoms' orbitals, made orthogonal by Löwdin's method, and our own script averages over energy, so counts and shares are approximate.", "A shell's centre is the mean energy of the middle 80% of its filled states, over all its element's atoms, and its marks are the means around their 10% and 90% points. Its count includes its share of the bonds, so a formally empty shell has one too.", "What a shell has below the lowest energy that is counted, as in the 2s bands of N, O and F, is left out, so its count can be short.", "Energies are from the Fermi level, and states are counted down to −12 eV. A shell may have gaps between its marks, so its centre is a mean and needn't be a level. Weight in a distant band can pull a mark far out, and the centre too.", "The U lowers the filled states of the shell that it acts on and raises the empty ones, so these figures depend on its size.", "Densities of states are of both spins, and are converged to about 5%, except beside narrow peaks and in dips. Those at the Fermi level are averaged over about 0.1 eV, so beside a steep edge they take in its tail.", "The rest of the states lies in shells that aren't named, such as most elements' outer s, or in no orbital, as between the atoms. Most metals' empty p shells aren't projected on, so their neighbours' counts and shares take in part of that weight.", "The empty d shell of Ca is projected on for the shares, and not for the counts.", "The d shells of Ca and La are wide enough to take in part of the neighbours' states, so their weight in the filled states and at the Fermi level can be too high.", "The f shell of La is empty in the free atom, so its count is mixed in from other states, and its weight in the filled states and at the Fermi level depends much on the projection.", "The remaining notes are on the crystal's structure and ground state.", "r²SCAN+U can choose the wrong magnetic order, or give one to a crystal that really has none."], "caution": "The crystal's structure or ground state is in some doubt; see the notes after the results.", "values": {"filled_shells": {"La 5d": {"electrons_per_atom": 1.2, "centre_eV": -3.37, "lower_mark_eV": -5.8, "upper_mark_eV": -1.7}, "La 4f": {"electrons_per_atom": 0.2, "centre_eV": -2.42, "lower_mark_eV": -4.9, "upper_mark_eV": -1.3}, "Fe 3d": {"electrons_per_atom": 5.6, "centre_eV": -5.99, "lower_mark_eV": -7.5, "upper_mark_eV": -2.2}, "O 2p": {"electrons_per_atom": 5.0, "centre_eV": -2.88, "lower_mark_eV": -5.7, "upper_mark_eV": -1.2}}, "states_at_the_fermi_level_per_eV_per_atom": 0.053, "mean_states_per_eV_per_atom_in_ranges_from_the_fermi_level": {"−1.5 to 0 eV": 0.42, "−0.3 to 0 eV": 0.088, "0 to 0.3 eV": 0.095, "0 to 1.5 eV": 0.13}, "shares_at_the_fermi_level_percent": {"O 2p": 72, "Fe 3d": 23, "La 5d": 1, "the rest": 4}, "states_at_the_fermi_level_per_eV_per_atom_of_its_element": {"Ca 3d": 0.002, "La 5d": 0.004, "La 4f": 0.002, "Fe 3d": 0.06, "O 2p": 0.064}}, "structure": {"cell": {"a": 5.468, "b": 7.714, "c": 5.47, "beta": 90.18}, "sites": [["Ca", "2e", 0.0114, 0.25, 0.467], ["La", "2e", 0.4972, 0.25, 0.9742], ["Fe", "2a", 0, 0, 0], ["Fe", "2d", 0.5, 0, 0.5], ["O", "2e", 0.5767, 0.25, 0.4962], ["O", "2e", 0.938, 0.25, 0.0274], ["O", "4f", 0.2268, 0.0448, 0.7169], ["O", "4f", 0.2863, 0.0288, 0.2187]], "relaxed_in": "r²SCAN+U (U = 2.5 eV on Fe)", "starting_structure": "a calculated one from the Open Quantum Materials Database"}, "ground_state": {"method": "r²SCAN+U", "program": "our DFT code", "energy_above_hull_meV_per_atom": 8, "magnetic_order": "ferrimagnetic"}, "notes_on_the_results": {"notes": ["Within 1.5 eV of the Fermi level the density of states, per eV and atom and averaged over about 0.1 eV, is highest (1.05) at the lower end of that range. Within 1.5 eV of the Fermi level it is lowest (0.048) at −0.05 eV.", "The remaining notes are on the crystal's structure and ground state.", "In its magnetic order, a distortion strains the crystal by up to 0.3% and shifts atoms by up to 0.07 Å, which is averaged out in the structure that is given.", "The electrons with a U may settle in several states, and this is the lowest that a search found in this cell.", "The crystal comes out as a metal with its U, which suits insulators: a U favours moments, and an order of charges or orbitals that would open a gap can be missed."]}, "run_times": {"this_property": ["Our DFT code, r²SCAN+U single point with density of states, 2 runs (20 atoms, 245 k-points, 1,296-point k-mesh for the density of states, spin-polarised): 2.6 to 6.8 min each on 16 vCPUs.", "Of these, the runs added for the analysis of the shells (methods run: r²SCAN+U) used 1.8 vCPU-hours.", "Of these, the runs added for the analysis of the Fermi level (methods run: r²SCAN+U) used 42 vCPU-minutes.", "A calculation may also rest on runs that weren't added for it."]}}